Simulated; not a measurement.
{"formula": "Ba5LaS6", "space_group": "C2/m", "property": "relaxed structure and formation energy", "method": {"name": "r²SCAN+rVV10", "program": "dft"}, "notes": ["A learned potential took the relaxation's first steps, and DFT finished it. No distortion of lower symmetry was looked for, except any that an order of spins or orbitals brings, so the crystal may be unstable against one.", "The hull is built from a list of measured and predicted phases of these elements, in the same method. Most of those were relaxed by a learned potential and then loosely by DFT, which in a few left the potential's cell as it was.", "The states at the Fermi level are averaged over about 0.1 eV.", "A label such as Ba1 counts that element's sites, in the structure's order.", "The formation energy is relative to bcc Ba, double hcp La and orthorhombic S₈.", "Our list of phases has no other structure of this formula, so none was compared."], "values": {"formation_energy_eV_per_atom": -2.433, "energy_above_hull_meV_per_atom": 18, "cohesive_energy_eV_per_atom": 5.25, "band_gap_eV": 0.0, "states_at_fermi_level_per_eV_per_atom": 0.23, "unenhanced_sommerfeld_coefficient_mJ_per_K2_per_mol_of_atoms": 0.54, "density_g_per_cm3": 4.55, "volume_Å3_per_atom": 30.98, "magnetic_order": "none", "dimensions_of_bonding": 3, "is_polar": false, "nearest_neighbours_Å": {"La–S": 2.98, "Ba–S": 3.14}, "neighbours": {"Ba1": "6 S (4 at 3.14 and 2 at 3.30 Å) [BaS₆ octahedron, angles 84 to 96°]", "Ba2": "6 S (2 at 3.14, 2 at 3.15 and 2 at 3.28 Å) [BaS₆ octahedron, angles 84 to 93°]", "Ba3": "6 S at 3.16 Å [BaS₆ octahedron, angles 84 to 93°]", "La": "6 S at 2.98 Å [LaS₆ octahedron]", "S1": "1 La at 2.98 Å and 5 Ba (2 at 3.15, 2 at 3.16 and 1 at 3.30 Å)", "S2": "1 La at 2.98 Å and 5 Ba (2 at 3.14, 2 at 3.16 and 1 at 3.28 Å)"}, "lowest_mixture_of_other_formulas": [{"formula": "BaS", "space_group": "Fm-3m", "share_of_atoms": 0.833, "formation_energy_eV_per_atom": -2.448, "structure_is_from": "the Materials Project"}, {"formula": "LaS", "space_group": "Fm-3m", "share_of_atoms": 0.167, "formation_energy_eV_per_atom": -2.466, "structure_is_from": "the Materials Project"}], "energy_above_that_mixture_meV_per_atom": 18}, "structure": {"cell": {"a": 7.705, "b": 13.321, "c": 7.686, "beta": 109.51}, "sites": [["Ba", "2a", 0, 0, 0], ["Ba", "4g", 0, 0.3302, 0], ["Ba", "4h", 0, 0.166, 0.5], ["La", "2d", 0, 0.5, 0.5], ["S", "4i", 0.2662, 0, 0.7405], ["S", "8j", 0.2368, 0.3425, 0.7382]], "relaxed_in": "r²SCAN+rVV10", "before_relaxation": {"source": "a calculated one from the Alexandria database", "space_group": "C2/m", "cell": {"a": 7.771, "b": 13.446, "c": 7.757, "beta": 109.52}, "sites": [["Ba", "2a", 0, 0, 0], ["Ba", "4g", 0, 0.331, 0], ["Ba", "4h", 0, 0.1662, 0.5], ["La", "2d", 0, 0.5, 0.5], ["S", "4i", 0.2672, 0, 0.7387], ["S", "8j", 0.2357, 0.3434, 0.7373]]}}, "notes_on_the_results": {"notes": ["Through their 6 S, Ba1 and Ba2 each share edges with 10 Ba and 2 La, and corners with 4 Ba (Ba–S–Ba 174°) and 2 La. Through its 6 S, Ba3 shares edges with 9 Ba and 3 La, and corners with 6 Ba (Ba–S–Ba 174°). Through its 6 S, La shares edges with 12 Ba, and corners with 6 Ba.", "The relaxed crystal is itself among the listed phases, one from Alexandria.", "No lower state came from starting with parallel spins.", "Its Fermi level lies about 0.6 eV above a gap of about 2.4 eV, with 1 electron between them for every 12 atoms."], "on_the_method": {"known_error": "On compounds with a large volume per atom in our tests, it missed measured formation enthalpies by 0.06 eV per atom and volumes by 1.7% on average. Its competing phases and elements may have used any of our builds. Put on one zero, their energies agreed within 0.13 meV per atom in nine of ten, but about one magnetic run in fifty ended in another state."}}, "run_times": {"relaxation_and_ground_state": ["The learned potential PET-MAD, first guess at the structure, which DFT may not use (12 atoms): 16 s on 4 vCPUs (AMD EPYC).", "r²SCAN+rVV10 single point (12 atoms, 3×3×3 k-mesh, spin-polarised): 14 s on 4 vCPUs (AMD EPYC).", "r²SCAN+rVV10 single point, 4 runs (12 atoms): from 8 s (100 k-points, light settings) to 13 s (294 k-points) on 16 vCPUs (AMD EPYC), summing to 39 s.", "r²SCAN+rVV10 relaxation (12 atoms, 5×5×5 k-mesh, 5 steps): 17 s on 16 vCPUs (AMD EPYC).", "r²SCAN+rVV10 single point with band energies (12 atoms, 5×5×5 k-mesh, bands at 189 k-points): 17 s on 16 vCPUs (AMD EPYC).", "Together these used 21 vCPU-minutes."]}}